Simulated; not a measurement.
{"formula": "Rb3AuPb4", "space_group": "Pmmn", "property": "dielectric response", "method": {"name": "r²SCAN perturbation theory, at 0 K", "program": "dft", "known_error": "In our tests against measurements, in r²SCAN, electronic permittivities over 5, in transition metals' compounds, were typically 16% too high (12 crystals), and static ones under 20 in those compounds were 13% off (10, mostly measured at room temperature)."}, "notes": ["In our tests on crystals that have gaps under 1.5 eV and no Pb or Bi, the electronic permittivity was up to 40% off.", "The indices and the reflectance, at normal incidence, hold well below the gap and above the vibrations, and the polarisability is by Clausius and Mossotti's relation. A single permittivity is a mean over directions, and the single index and the reflectance follow from the mean electronic permittivity. The principal indices are listed lowest first, and the birefringence is their spread.", "Tensors have x along a and y in the plane of a and b, and a Born tensor is that of the atom at its site's listed position, with a row for each direction of the field. An element's sites are numbered in the structure's order.", "The listed frequencies are harmonic, at Γ and transverse, with each degenerate set given once. Stability away from Γ wasn't calculated.", "The remaining notes are on the crystal's structure and ground state.", "Without spin–orbit coupling, the gap in r²SCAN of a compound of Pb, Bi or Po can be far wider than the real one, as it is in PbTe and Bi₂Te₃."], "caution": "Some of these results are doubtful; see the notes after them.", "structure": {"origin_choice": 2, "cell": {"a": 7.182, "b": 13.408, "c": 6.896}, "sites": [["Rb", "2a", 0.25, 0.25, 0.0528], ["Rb", "4e", 0.25, 0.0001, 0.6753], ["Au", "2b", 0.25, 0.75, 0.8159], ["Pb", "4e", 0.25, 0.6292, 0.1674], ["Pb", "4f", 0.5213, 0.25, 0.5351]], "relaxed_in": "r²SCAN", "starting_structure": "a calculated one from the Materials Project"}, "values": {"static_permittivity": 15.5, "electronic_permittivity": 11.8, "ionic_permittivity": 3.67, "refractive_index": 3.44, "principal_refractive_indices": [2.637, 3.325, 4.171], "birefringence": 1.534, "reflectance_below_the_gap": 0.302, "electronic_polarisability_Å3_per_formula_unit": 62.0, "static_permittivity_tensor": [[14.6, 0, 0], [0, 11.2, 0], [0, 0, 20.6]], "electronic_permittivity_tensor": [[11.1, 0, 0], [0, 6.96, 0], [0, 0, 17.4]], "born_charges_e": [{"site": "Rb1", "mean": 1.43, "tensor": [[1.85, 0, 0], [0, 0.89, 0], [0, 0, 1.55]]}, {"site": "Rb2", "mean": 1.05, "tensor": [[0.88, 0, 0], [0, 1.49, 0.04], [0, 0.23, 0.79]]}, {"site": "Au", "mean": 0.04, "tensor": [[-1.06, 0, 0], [0, -0.69, 0], [0, 0, 1.87]]}, {"site": "Pb1", "mean": -0.88, "tensor": [[-0.44, 0, 0], [0, -1.07, -0.07], [0, -0.69, -1.13]]}, {"site": "Pb2", "mean": -0.9, "tensor": [[-0.83, 0, 0.1], [0, -0.51, 0], [-0.78, 0, -1.37]]}], "infrared_active_frequencies_cm-1": [31, 33, 43, 43, 50, 56, 59, 59, 69, 69, 71, 84, 85, 93, 96, 100, 112, 127], "permittivity_that_each_adds": [0.88, 0.15, 0.22, 0.08, 0.03, 0.23, 0.09, 0.71, 0.1, 0.17, 0.66, 0.27, 0.01, 0.0, 0.0, 0.0, 0.05, 0.0], "other_optical_frequencies_cm-1": [16, 18, 23, 25, 26, 33, 33, 42, 42, 53, 54, 55, 56, 62, 63, 68, 69, 70, 73, 80, 81, 85, 96, 97, 100, 113, 126], "highest_polar_longitudinal_frequency_cm-1": 127}, "ground_state": {"method": "r²SCAN", "program": "dft", "energy_above_hull_meV_per_atom": 0, "magnetic_order": "none"}, "notes_on_the_results": {"notes": ["The k-mesh may be coarse for the vibrations. It wasn't refined further, since a small error in their forces would change the static permittivity by under 4%.", "The least direct gap is only 0.78 eV in r²SCAN, whose gaps are usually too narrow, and spin–orbit coupling is left out, so the electronic permittivity and the figures that follow from it may be far off.", "Of the 3.67 that the ions add to the mean permittivity, 0.88 comes from the vibration at 31 cm⁻¹ (kinetic energy 90% Rb), 0.71 from that at 59 cm⁻¹ (67% Rb and 31% Pb) and 0.66 from that at 71 cm⁻¹ (68% Pb, 20% Au and 12% Rb). The polar vibrations' mean frequency, weighted by what each adds and taken over inverse squares, is 45 cm⁻¹.", "The lowest optical vibration's kinetic energy is 70% Pb and 21% Au, and the highest one's 98% Pb.", "The lowest frequency is too near zero to tell whether the crystal would distort, since for such a vibration a real one under 20 cm⁻¹ can't be told from an imaginary one.", "The structure's symmetry forbids piezoelectricity.", "The remaining notes are on the crystal's structure and ground state.", "The crystal's relaxation moved far from the starting structure."]}, "run_times": {"this_property": ["r²SCAN DFPT Γ-point phonons, permittivity and Born charges with their ground state (16 atoms, 64 k-points, 216-point k-mesh for the density and further k-points of its own for the field's response): 16 min on 16 vCPUs (Intel Xeon)."]}}